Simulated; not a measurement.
{"material": "amorphous SiO₂/largely crystalline HfO₂ with an oxide layer of 50% Ge and 50% V, at 3.6×10¹⁴ cations/cm²", "family": "thinner and thicker dipole layers between amorphous silica and largely crystalline hafnia", "design": {"dopant": "V", "codopant": "Ge", "share": 50, "cations": 4}, "added_cations_1e14_per_cm2": {"Ge": 1.81, "V": 1.81}, "method": "Learned potentials made this structure. NEP89 quenched the two films, and PET-MAD relaxed them, and then, with every mass set to 25 u, melted the middle of the stack at 5000 K, held it at 3200 K for 4.5 ps, cooled it to 1400 K in 9 ps and then to 100 K, and relaxed it. r²SCAN at 500 eV (PAW, Γ point, dipole correction) then relaxed it for up to 12 steps, towards 0.12 eV/Å. Atoms tagged 0 stayed where the potentials put them, and those tagged 2 moved as one body. The undoped stacks' and crystalline oxides' values were calculated beforehand in the DFT code, with the same PAW files. A threshold shift is the vacuum step of a blank, which is the same stack with a layer of HfO₂, less this stack's. The blank's layer has as many cations as this one. What HSE06 adds to the blank is taken from a blank with eight. No cell was tested for whether bonds still join the silica to the hafnia.", "check_against_measurements": "At this dose the method failed its check. With La, Al and Y, mean shifts from the blank were 0.165 V off, where predicting no shift gives 0.166, though the three came out in the measured order. From the stack with no layer, which wasn't the check's zero, they were 0.05 V off. The measured values were interpolated or scaled from other doses, and the other elements and quantities are unchecked at this one. No measured shift was compared for Ge. No measured shift was compared for V.", "limits": "There is no silicon channel, gate metal or fixed charge, and the layer was put at the interface by hand. The potentials have no explicit long-range electrostatics. PET-MAD's energies favour large dipoles more than r²SCAN's do, so it probably exaggerates differences between layers. The slab's free faces can set its gap. The melt's height is fixed by an assumed volume for each oxide, which the added thickness mostly repeats.", "note": "This is one small glass. Its step scatters from glass to glass by 0.6 to 1.2 V, depending on the layer, so only the mean of many is a prediction. A state's shares are as the DFT code divides it among the atoms, and another division would give other shares.", "zero_of_the_shifts": "The blank only adds HfO₂ to HfO₂, which should shift nothing, yet its vacuum step lies 0.21 ± 0.05 V from that of the stack with no layer, for an unknown cause. So the zero of these shifts is unsure by about that much, and those from the blank were mostly more negative than the measured ones. This layer's mean shift is negative from the blank and positive from the stack with no layer, so the calculation doesn't show which way it moves a threshold.", "threshold_shift_of_all_cells_V": {"mean": -0.14, "standard_error": 0.072, "cells": 121, "mean_from_the_stack_with_no_layer": 0.063}, "r2SCAN": {"vacuum_step_hafnia_less_silica_eV": -0.787, "slab_gap_eV": 2.498, "highest_filled_state_shares": {"Si": 0.0, "O": 0.95, "Hf": 0.05, "Ge": 0.0, "V": 0.0}, "lowest_empty_state_shares": {"Si": 0.0, "O": 0.28, "Hf": 0.02, "Ge": 0.01, "V": 0.69}, "threshold_shift_V": -0.614, "largest_force_left_eV_per_angstrom": 0.064, "dopants": {"Ge": {"effective_coordination_number": 3.97, "oxygen_bond_angstrom": 1.746, "share_of_its_oxygens_on_Si": 0.5, "share_of_its_oxygens_on_Hf": 0.38}, "V": {"effective_coordination_number": 4.1, "oxygen_bond_angstrom": 1.734, "share_of_its_oxygens_on_Si": 0.0, "share_of_its_oxygens_on_Hf": 0.89}}, "Si_O_Si_bridges": 43, "oxygens_on_one_Si": 10, "O_O_bonds": 0}, "structure_from_the_learned_potentials": {"cell_angstrom": [10.5, 10.5, 28.0], "elements": "Si O O Si Si Si Si O O Si Si O Si O O O O O O Si O O Si O O O O Si O Si O Si O O O O O O Si O O O Si O Si O Si Si O Si O Si Si O O Si O O O O O O O Si O Si O O O O O O O O O Hf Hf Hf O O O Hf O Hf O Hf O Hf Hf Hf O O O Hf O O Hf Hf O O Hf Hf O O O Hf O O Hf O O Hf O O O O O Hf Hf O O Hf O O Hf O O Hf Hf O O O O O O O O O O O Hf O O O O O Ge O V O O Ge O V O O O", "tags": "0001100000110101011101100110010111110111010011111000110111100100101010101212122222122221221121121121212111221112112121221122122221112112112111221111111111111", "positions_angstrom": [[0.76, 0.581, 5.966], [4.452, 4.374, 8.132], [8.65, 3.185, 6.855], [3.77, 3.523, 12.078], [8.786, 3.526, 10.276], [4.683, 7.5, 6.666], [5.706, 1.906, 6.059], [0.191, 9.733, 6.673], [2.17, 0.05, 5.314], [8.631, 1.666, 6.266], [7.523, 8.123, 10.632], [3.952, 7.287, 10.667], [9.533, 9.768, 7.815], [1.686, 5.346, 15.338], [4.379, 6.017, 6.053], [0.334, 6.029, 12.217], [1.183, 1.844, 6.891], [1.632, 0.285, 10.936], [9.856, 3.621, 11.511], [7.331, 1.541, 13.452], [5.341, 3.475, 5.794], [5.99, 0.193, 9.562], [6.791, 4.309, 12.274], [3.704, 10.429, 7.569], [3.813, 7.754, 8.021], [3.982, 9.939, 11.785], [8.755, 7.264, 11.218], [9.352, 4.511, 7.459], [2.787, 3.875, 6.155], [2.114, 4.07, 14.476], [4.206, 8.718, 5.675], [10.305, 4.587, 12.726], [10.315, 9.929, 9.233], [7.891, 8.395, 18.502], [8.797, 1.323, 14.11], [6.94, 0.859, 12.022], [7.197, 1.58, 5.516], [7.072, 7.211, 9.351], [3.132, 4.46, 9.153], [8.236, 1.96, 10.032], [8.646, 0.603, 7.508], [3.319, 4.194, 10.702], [1.56, 3.396, 7.103], [2.054, 3.38, 8.648], [3.013, 7.376, 9.351], [0.753, 3.582, 13.634], [9.998, 7.458, 12.23], [3.173, 0.713, 11.175], [1.893, 8.491, 9.563], [7.62, 7.162, 7.814], [9.89, 1.242, 5.273], [4.726, 0.668, 8.599], [7.316, 0.615, 10.456], [10.384, 9.63, 16.96], [8.622, 8.436, 7.811], [0.886, 9.48, 10.344], [6.859, 5.725, 13.031], [3.734, 1.232, 9.742], [7.504, 4.379, 10.802], [9.582, 4.357, 9.055], [0.354, 4.46, 6.824], [0.371, 8.681, 11.663], [4.675, 0.869, 5.339], [4.265, 4.461, 6.508], [8.057, 9.656, 10.391], [3.661, 10.243, 5.944], [2.417, 5.912, 9.056], [8.454, 5.859, 7.23], [6.329, 8.265, 11.722], [5.608, 1.663, 7.676], [3.284, 1.978, 12.178], [6.298, 7.531, 6.927], [10.333, 5.1, 19.081], [6.664, 1.486, 22.725], [8.008, 6.047, 16.388], [5.226, 1.485, 21.199], [1.222, 5.312, 17.3], [10.482, 4.981, 21.195], [6.339, 10.234, 20.912], [9.109, 4.979, 22.663], [3.813, 6.741, 20.72], [10.476, 1.485, 21.196], [6.471, 7.936, 15.157], [5.224, 8.486, 21.205], [3.811, 10.238, 20.717], [7.812, 10.234, 22.297], [9.071, 3.225, 20.712], [4.069, 6.617, 18.513], [7.814, 6.733, 22.297], [7.815, 3.23, 22.295], [2.926, 1.365, 17.574], [10.343, 6.932, 17.151], [3.853, 8.49, 22.677], [8.81, 6.513, 18.425], [5.281, 3.023, 17.118], [9.065, 6.735, 20.712], [3.886, 10.372, 18.588], [6.428, 4.735, 17.109], [1.412, 8.486, 22.724], [0.113, 1.646, 16.052], [2.562, 6.735, 22.302], [6.525, 1.42, 16.552], [6.348, 3.233, 20.904], [7.939, 1.69, 18.159], [6.241, 1.21, 14.593], [9.334, 3.185, 18.534], [1.098, 3.233, 20.904], [6.67, 4.981, 22.725], [6.333, 8.655, 17.211], [9.385, 7.676, 13.71], [5.184, 10.348, 17.038], [2.564, 3.233, 22.298], [5.343, 3.685, 12.061], [4.922, 8.576, 18.963], [1.091, 6.735, 20.911], [7.832, 4.679, 18.576], [1.089, 10.236, 20.911], [3.794, 3.221, 18.518], [2.56, 10.236, 22.301], [9.105, 8.485, 22.667], [1.632, 3.345, 18.057], [8.994, 10.34, 18.361], [3.855, 1.486, 22.673], [3.82, 3.232, 20.716], [9.359, 2.999, 15.089], [6.34, 6.736, 20.913], [1.418, 4.982, 22.724], [10.476, 8.486, 21.197], [5.231, 4.982, 21.2], [5.353, 5.524, 15.318], [4.208, 7.609, 13.452], [3.308, 5.01, 17.511], [9.061, 10.236, 20.71], [2.081, 7.032, 18.102], [4.888, 1.528, 19.173], [6.665, 8.484, 22.727], [7.599, 3.238, 16.034], [5.061, 4.839, 19.121], [1.412, 1.488, 22.726], [7.671, 10.165, 16.764], [8.006, 6.504, 14.466], [7.492, 3.163, 13.188], [3.858, 4.984, 22.669], [9.105, 1.48, 22.67], [2.552, 2.816, 15.388], [10.268, 1.406, 19.053], [1.608, 2.129, 16.725], [2.146, 9.46, 18.25], [0.811, 8.481, 17.812], [10.041, 4.032, 16.775], [4.138, 7.717, 16.359], [4.606, 8.318, 11.898], [3.198, 4.366, 13.328], [4.909, 7.114, 15.002], [9.246, 4.869, 13.963], [5.98, 6.65, 17.713], [10.276, 8.534, 19.16]]}, "structure_after_r2SCAN": {"cell_angstrom": [10.5, 10.5, 28.0], "elements": "Si O O Si Si Si Si O O Si Si O Si O O O O O O Si O O Si O O O O Si O Si O Si O O O O O O Si O O O Si O Si O Si Si O Si O Si Si O O Si O O O O O O O Si O Si O O O O O O O O O Hf Hf Hf O O O Hf O Hf O Hf O Hf Hf Hf O O O Hf O O Hf Hf O O Hf Hf O O O Hf O O Hf O O Hf O O O O O Hf Hf O O Hf O O Hf O O Hf Hf O O O O O O O O O O O Hf O O O O O Ge O V O O Ge O V O O O", "tags": "0001100000110101011101100110010111110111010011111000110111100100101010101212122222122221221121121121212111221112112121221122122221112112112111221111111111111", "positions_angstrom": [[0.76, 0.581, 5.966], [4.452, 4.374, 8.132], [8.65, 3.185, 6.855], [3.846, 3.436, 12.057], [8.813, 3.459, 10.241], [4.683, 7.5, 6.666], [5.706, 1.906, 6.059], [0.191, 9.733, 6.673], [2.17, 0.05, 5.314], [8.631, 1.666, 6.266], [7.538, 8.072, 10.628], [3.975, 7.279, 10.637], [9.533, 9.768, 7.815], [1.738, 5.251, 15.228], [4.379, 6.017, 6.053], [0.382, 5.959, 12.113], [1.183, 1.844, 6.891], [1.65, 0.246, 10.922], [9.911, 3.524, 11.445], [7.375, 1.401, 13.394], [5.341, 3.475, 5.794], [6.0, 0.14, 9.51], [6.849, 4.177, 12.276], [3.704, 10.429, 7.569], [3.813, 7.754, 8.021], [4.008, 9.892, 11.762], [8.77, 7.213, 11.212], [9.352, 4.511, 7.459], [2.787, 3.875, 6.155], [2.175, 3.974, 14.385], [4.206, 8.718, 5.675], [10.383, 4.51, 12.632], [10.317, 9.932, 9.227], [7.981, 8.182, 18.364], [8.842, 1.137, 14.018], [6.95, 0.788, 11.953], [7.197, 1.58, 5.516], [7.079, 7.17, 9.346], [3.148, 4.443, 9.16], [8.258, 1.9, 9.976], [8.646, 0.603, 7.508], [3.436, 4.13, 10.68], [1.56, 3.396, 7.103], [2.054, 3.38, 8.648], [3.016, 7.36, 9.344], [0.845, 3.495, 13.501], [10.05, 7.389, 12.184], [3.186, 0.664, 11.177], [1.89, 8.473, 9.518], [7.62, 7.162, 7.814], [9.89, 1.242, 5.273], [4.726, 0.668, 8.599], [7.331, 0.558, 10.396], [10.432, 9.424, 16.783], [8.622, 8.436, 7.811], [0.897, 9.454, 10.319], [6.895, 5.598, 13.02], [3.757, 1.218, 9.757], [7.537, 4.29, 10.8], [9.582, 4.357, 9.055], [0.354, 4.46, 6.824], [0.395, 8.627, 11.62], [4.675, 0.869, 5.339], [4.265, 4.461, 6.508], [8.064, 9.595, 10.342], [3.661, 10.243, 5.944], [2.422, 5.888, 9.085], [8.454, 5.859, 7.23], [6.354, 8.209, 11.725], [5.608, 1.663, 7.676], [3.288, 1.922, 12.182], [6.298, 7.531, 6.927], [10.411, 4.896, 18.925], [6.749, 1.279, 22.563], [8.074, 5.857, 16.28], [5.311, 1.278, 21.037], [1.3, 5.121, 17.189], [10.567, 4.773, 21.033], [6.423, 10.027, 20.75], [9.194, 4.772, 22.501], [3.898, 6.533, 20.558], [10.561, 1.278, 21.034], [6.524, 7.756, 15.059], [5.309, 8.279, 21.043], [3.896, 10.031, 20.555], [7.896, 10.026, 22.135], [9.156, 3.018, 20.55], [4.129, 6.427, 18.374], [7.899, 6.526, 22.136], [7.9, 3.023, 22.133], [2.989, 1.172, 17.412], [10.418, 6.738, 17.0], [3.938, 8.283, 22.515], [8.899, 6.309, 18.293], [5.336, 2.84, 16.974], [9.149, 6.528, 20.551], [3.95, 10.171, 18.421], [6.484, 4.543, 17.011], [1.497, 8.278, 22.562], [0.149, 1.468, 15.919], [2.646, 6.528, 22.14], [6.579, 1.225, 16.484], [6.432, 3.026, 20.742], [7.993, 1.473, 18.079], [6.279, 1.075, 14.521], [9.383, 2.977, 18.372], [1.183, 3.026, 20.742], [6.755, 4.774, 22.563], [6.407, 8.455, 17.1], [9.484, 7.58, 13.682], [5.245, 10.136, 16.888], [2.648, 3.026, 22.136], [5.427, 3.49, 12.07], [4.994, 8.383, 18.821], [1.176, 6.528, 20.749], [7.906, 4.489, 18.456], [1.174, 10.029, 20.749], [3.852, 3.017, 18.37], [2.644, 10.029, 22.139], [9.19, 8.278, 22.506], [1.693, 3.146, 17.935], [9.085, 10.132, 18.216], [3.939, 1.278, 22.512], [3.905, 3.024, 20.554], [9.412, 2.85, 14.949], [6.424, 6.529, 20.752], [1.503, 4.775, 22.562], [10.56, 8.278, 21.035], [5.316, 4.775, 21.038], [5.373, 5.333, 15.224], [4.22, 7.515, 13.41], [3.37, 4.811, 17.385], [9.146, 10.028, 20.548], [2.138, 6.831, 18.014], [4.971, 1.324, 19.003], [6.75, 8.277, 22.565], [7.702, 3.032, 15.985], [5.141, 4.631, 18.957], [1.497, 1.281, 22.564], [7.735, 9.974, 16.654], [8.099, 6.394, 14.401], [7.594, 3.037, 13.176], [3.943, 4.777, 22.507], [9.19, 1.273, 22.508], [2.572, 2.702, 15.285], [10.354, 1.204, 18.883], [1.65, 1.939, 16.596], [2.226, 9.255, 18.027], [0.881, 8.283, 17.619], [10.117, 3.856, 16.622], [4.18, 7.531, 16.272], [4.632, 8.273, 11.89], [3.296, 4.313, 13.287], [4.954, 6.926, 14.919], [9.322, 4.766, 13.862], [6.044, 6.457, 17.585], [10.382, 8.365, 18.997]]}, "run_times": ["melt and quench of 2 cells with the learned potential PET-MAD, 64 runs (157 atoms): 1,964 to 4,456 s each on 4 vCPUs (AMD EPYC, Intel Xeon).", "r²SCAN relaxation, 128 runs (157 atoms): 90 to 927 s each on 16 vCPUs (AMD EPYC, Intel Xeon).", "HSE06 single point, 4 runs (157 atoms): 409 to 701 s each on 16 vCPUs (AMD EPYC)."]}